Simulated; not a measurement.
{"formula": "Y3FeB7", "space_group": "Cmcm", "property": "Bader charges", "method": {"name": "r²SCAN, with Bader's analysis of the density", "program": "our DFT code", "known_error": "In our tests on over 100 crystals, our DFT code's and VASP's mean charges of an element differed by 0.01 e in the median, and by about 0.3 e at most, in perchlorates, where our DFT code's match a calculation with all the electrons."}, "notes": ["Sites are numbered by element in the order of the structure's list, and are given only where an element's atoms differ by 0.05 e or more.", "A Bader charge is not an oxidation state: in a salt it's usually smaller, and in an alloy it also counts how the atoms share the space.", "Our own script averages the atoms' charges, and gives any maximum of the density on a bond between two like atoms of a non-metal or metalloid to those atoms.", "Electrons between the atoms, as in an electride, count as an atom's unless the density has a maximum there."], "caution": "The crystal's structure or ground state is in some doubt; see the notes after the results.", "structure": {"cell": {"a": 3.412, "b": 15.721, "c": 9.311}, "sites": [["Y", "4c", 0, 0.243, 0.25], ["Y", "8f", 0, 0.1047, 0.5603], ["Fe", "4c", 0, 0.0545, 0.25], ["B", "4c", 0, 0.4604, 0.25], ["B", "8f", 0, 0.2728, 0.5326], ["B", "8f", 0, 0.3703, 0.6536], ["B", "8f", 0, 0.478, 0.5999]], "relaxed_in": "r²SCAN", "starting_structure": "a calculated one from the Materials Project"}, "values": {"mean_charges_e": {"Y": 1.63, "Fe": 0.36, "B": -0.75}, "charges_of_unlike_sites_e": {"Y1": 1.6, "Y2": 1.65, "B1": -1.0, "B2": -0.91, "B3": -0.59, "B4": -0.64}, "mean_basin_volumes_Å3": {"Y": 13.6, "Fe": 10.4, "B": 10.5}}, "ground_state": {"method": "r²SCAN", "program": "our DFT code", "energy_above_hull_meV_per_atom": 0, "magnetic_order": "ferromagnetic", "kind_of_order_is_decided_in_this_method": false}, "notes_on_the_results": {"notes": ["The remaining notes are on the crystal's structure and ground state.", "The magnetic order is undecided, since the lowest states are too close to rank with confidence. DFT often gives a metal weak moments that the real one lacks, so this one's may not be real."]}, "run_times": {"this_property": ["Our DFT code, r²SCAN single point with Bader charges (22 atoms, 432 k-points, spin-polarised): 46 s on 16 vCPUs (AMD EPYC)."]}}